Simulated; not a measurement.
{"property": "formation energy and charge levels of a defect in a 2D semiconductor or insulator", "host": "monolayer WS₂ (2H)", "formula": "WS2", "defect": "an interstitial of Hf inside the layer", "symbol": "Hf_i", "series": ["Interstitials in monolayer WS₂, with what is put in changing", "Monolayers with Hf as an interstitial, with the host changing"], "method": "Plane-wave PAW DFT in our DFT code, on a free-standing monolayer that repeats only in its plane, with no symmetry and no vibrations. r²SCAN+rVV10 made 78 rough relaxations in a cell of 48 sites at one k-point, from different sites, remade bonds, random moves and net spins, and from the lowest neutral shapes among 120 relaxations in a learned potential. The search had no starts from the learned potential PET-MAD. In 3,051 other cases its starts gave a neutral form over 0.1 eV (4% of a typical gap) below the other first starts' in 1.0%, and such a form of another defect in 2.4%. That test covered only neutral states. r²SCAN+rVV10 relaxed the lowest few at each charge in the main cell of 108 sites at Γ, and HSE06, which has no dispersion here, relaxed the lowest few of those, and each charge's shape at the next. r²SCAN+rVV10 also tried HSE06's lowest. rev-vdW-DF2 relaxed only r²SCAN+rVV10's lowest, or failing that HSE06's. Each of these three functionals has its own lattice, which is held. Forces were brought under 0.025 eV/Å. The charges from −2 to +2 were tried. The screened hybrid is a single point on HSE06's structure. It is r²SCAN with a share of exact exchange that follows the sheet's calculated screening, from 7% at short range to 100% at long range. Spin–orbit coupling is only in the values that name it, which are single points with any moment along the normal. Each listed charge's lowest state in the main cell was tested by our DFT code's search for lower electronic states. A charged cell is corrected to a lone defect by our own form of the dielectric-slab correction (after Komsa and others, Phys. Rev. X 4, 031044), with r²SCAN+rVV10's static polarisabilities and the far atoms' potentials.", "lab_check_and_known_error": "This kind missed its lab check for levels, sites and ionisation energies, and passed it for the type of doping. The levels were measured by tunnelling in Mo and W dichalcogenides on substrates, while these sheets are free, and are themselves uncertain by 0.1 to 0.35 eV. With spin–orbit shifts added, HSE06's one-electron levels missed 21 measured depths by 0.30 eV on average (14% of the gap, against a mark of 10%), mostly by being shallower, and ordered 87% of clearly different pairs rightly. Its charge transition levels missed 12 by 0.29 eV (15%), the screened hybrid's by 0.27 (14%), and both ordered only 55% rightly. HSE06 had the measured type of doping in 24 of 26 cases, and the site, shape or spin in 10 of 14, some of them measured on thicker crystals, and two hosts' ionisation energies missed by 3% on average. Before doubtful measurements were set aside those were 25 of 29, 10 of 15 and, for three hosts, 6%. No formation energy was checked against a measurement. In r²SCAN+rVV10, and mostly in Mo and W dichalcogenides, a cell about twice as large moved formation energies and levels by 0.02 eV on average (under 1% of the mean energy or gap), though a shallow carrier's can move by 0.2. In that functional VASP repeated 49 formation energies to 0.02 eV on average (0.7% of their mean size), and 99 levels to under 0.01 eV (0.3% of the gap). In 59 cases from across this kind, a search with three times the starts found an HSE06 state that was over 0.1 eV lower (4% of a typical gap) at 10 of 195 charges, by up to 0.85 eV, though at none in a Mo or W dichalcogenide.", "definitions": "A defect counts as named while its guests stay near their sites and no other atom leaves its own by most of a bond. Other defects of the same atoms, such as swaps, weren't searched in full. Charge transition levels are thermodynamic, between the lowest shapes and spins found at each charge, and include the weakly screened energy of charging a sheet in vacuum. Of the band gaps, only the screened hybrid's and G₀W₀'s have that energy too, so a level just beyond another method's edge (a negative depth) can be inside a free sheet's gap. The screened hybrid's depths can be a few tenths of an eV too large, as its gap is mostly wider than G₀W₀'s and lacks spin–orbit coupling. A substrate or a dielectric would narrow the gap, and make donors and acceptors shallower. A carrier spreads over the cell if its mean weight on the outer half of the atoms is over 60% of that on all. A charge that is only such a carrier isn't counted, and a method that doesn't hold a charge has no value for its levels. A defect that is positive at mid-gap acts as a donor, and one that is negative as an acceptor, while a neutral one may still be a deep trap. There two charges are given where a level lies within 0.1 eV, and a neutral defect's spread carrier counts as given up. The screening length is 2π times the in-plane polarisability. One-electron levels are Kohn–Sham eigenvalues above that method's valence band, aligned by the far atoms with no charge correction. They're among the ten bands on either side of the last filled one, less those that spread over the cell. Without spin or spin–orbit coupling each holds two electrons. HSE06's solid reservoirs have r²SCAN+rVV10's cells, which are scaled to its own minimum unless they hold layers, chains or molecules. In a limit that is rich in one of the host's elements, the monolayer sets the other's, and no further compound is considered. A method in which the monolayer is unstable against its elements has no such limits. Heights count from the bent sheet, and nearest atoms are in Å from the defect's middle, with z along the normal. Moments are Hirshfeld's. A small v is a vacancy.", "notes": ["In HSE06 and r²SCAN+rVV10 neutral Hf_i is metastable, since the same atoms are lower as another defect, which is described at the end. No barrier between them was calculated, and no other neutral value is of that form.", "In HSE06 the level to the charge +2 lies well inside the valence band, and isn't listed.", "In HSE06 the level to the charge -2 lies well inside the conduction band, and isn't listed."], "host_values": {"lattice_constants_Å": {"HSE06": [3.159], "r²SCAN+rVV10": [3.17], "rev-vdW-DF2": [3.173]}, "bonds_in_HSE06_Å": {"W–S": [2.4]}, "band_gap_eV": {"HSE06": 2.36, "screened hybrid": 2.93, "r²SCAN+rVV10": 1.97, "rev-vdW-DF2": 1.86, "r²SCAN+rVV10 with spin–orbit coupling": 1.71, "G₀W₀ from r²SCAN, on HSE06's structure": 2.7}, "valence_band_from_the_vacuum_eV": {"HSE06": -6.11, "screened hybrid": -6.43, "r²SCAN+rVV10": -5.95, "rev-vdW-DF2": -5.93, "r²SCAN+rVV10 with spin–orbit coupling": -5.72}, "static_screening_length_in_r²SCAN+rVV10_Å": 37.7, "formation_energy_eV_per_formula_unit": {"HSE06": -2.74, "r²SCAN+rVV10": -2.55, "rev-vdW-DF2": -2.49}}, "formation_energy_when_neutral_eV": {"caution": "Some of these results are doubtful; see the notes after them.", "from hcp Hf": {"HSE06": 4.93, "r²SCAN+rVV10": 4.82, "rev-vdW-DF2": 4.81}, "notes_on_the_results": {"caution": ["At the charge 0 the same atoms were 2.4 eV lower as another defect, in HSE06, which isn't counted."]}}, "energy_released_as_the_free_neutral_atom_joins_the_sheet_eV": {"HSE06": 1.18, "r²SCAN+rVV10": 1.87, "rev-vdW-DF2": 1.67}, "charge_with_the_Fermi_level_at_mid_gap": {"HSE06": "0", "screened hybrid": "0", "r²SCAN+rVV10": "0", "rev-vdW-DF2": "0"}, "charges_stable_within_the_gap": {"HSE06": [1, 0, -1], "screened hybrid": [1, 0, -1]}, "charge_transition_levels": [{"transition": "(+1/0)", "caution": "Some of these results are doubtful; see the notes after them.", "from_the_vacuum_eV": {"HSE06": -5.68, "screened hybrid": -5.71, "r²SCAN+rVV10": -5.68, "rev-vdW-DF2": -5.66, "r²SCAN+rVV10 with spin–orbit coupling": -5.63}, "above_the_valence_band_eV": {"HSE06": 0.44, "screened hybrid": 0.72, "r²SCAN+rVV10": 0.27, "rev-vdW-DF2": 0.27, "r²SCAN+rVV10 with spin–orbit coupling": 0.09}, "below_the_conduction_band_eV": {"HSE06": 1.92, "screened hybrid": 2.21, "r²SCAN+rVV10": 1.7, "rev-vdW-DF2": 1.59, "r²SCAN+rVV10 with spin–orbit coupling": 1.62}, "notes_on_the_results": {"caution": ["At the charge 0 the same atoms were 2.4 eV lower as another defect, in HSE06, which isn't counted."]}}, {"transition": "(0/-1)", "caution": "Some of these results are doubtful; see the notes after them.", "from_the_vacuum_eV": {"HSE06": -4.25, "screened hybrid": -4.28, "r²SCAN+rVV10": -4.32, "rev-vdW-DF2": -4.49, "r²SCAN+rVV10 with spin–orbit coupling": -4.31}, "above_the_valence_band_eV": {"HSE06": 1.86, "screened hybrid": 2.15, "r²SCAN+rVV10": 1.64, "rev-vdW-DF2": 1.44, "r²SCAN+rVV10 with spin–orbit coupling": 1.42}, "below_the_conduction_band_eV": {"HSE06": 0.5, "screened hybrid": 0.78, "r²SCAN+rVV10": 0.34, "rev-vdW-DF2": 0.43, "r²SCAN+rVV10 with spin–orbit coupling": 0.3}, "notes_on_the_results": {"caution": ["At the charge 0 the same atoms were 2.4 eV lower as another defect, in HSE06, which isn't counted."]}}], "agreement_of_the_methods": "HSE06, r²SCAN+rVV10 and rev-vdW-DF2 agree on the sign of the formation energy from the elements, and span 0.12 eV, or 2% of the largest. HSE06, screened hybrid, r²SCAN+rVV10 and rev-vdW-DF2 agree on its charge at mid-gap. From the vacuum, the 4 functionals' (+1/0) levels span 0.05 eV, or 2% of HSE06's gap. From the vacuum, the 4 functionals' (0/-1) levels span 0.24 eV, or 10% of HSE06's gap.", "states": [{"charge": 1, "method": "HSE06", "net_spin_μB": 1, "structure": "One Hf lies 0.15 Å beyond the sheet's outer plane of atoms, in line with a site of W along the normal, with 3 S at 2.35 Å and 7 W at 2.60, 3.55 (×2), 3.58 (×2) and 3.65 (×2) Å. Of the host's atoms, these have drawn apart: S–W from 2.40 to 3.60 Å and S–W from 2.40 to 3.70 Å (×2).", "largest_moments_μB": ["W 0.57", "W 0.08", "W 0.08", "W 0.06", "W 0.06"], "Bader_charges_e": ["Hf +1.85"], "one_electron_levels_in_the_gap_eV": {"HSE06": ["0.17: up, filled, 59% on W, 39% on S", "0.28: up, filled, 68% on W, 30% on S", "1.12: up, empty, 65% on W, 31% on S", "0.21: down, filled, 60% on W, 38% on S", "1.29: down, empty, 63% on W, 31% on S, 6% on Hf", "1.45: down, empty, 61% on W, 31% on S, 8% on Hf"], "r²SCAN+rVV10 with spin–orbit coupling": ["0.09: filled", "0.12: filled", "0.20: filled", "0.51: empty", "0.70: empty", "0.84: empty"]}, "charge_correction_eV": 0.84, "nearest_atoms": ["Hf 0.00 0.00 1.72", "S -0.06 2.34 1.97", "S 2.00 -1.22 1.97", "S -2.04 -1.18 1.90", "W -0.06 -0.04 -0.87", "W 3.16 -0.06 0.11", "W 1.53 2.77 0.11", "W 1.55 -2.79 0.09", "W -1.64 2.74 0.09", "S 3.13 1.81 1.64", "W -3.26 -0.02 0.09", "W -1.65 -2.81 0.09"], "next_states_found": [{"higher_by_eV": {"HSE06": 0.06}, "net_spin_μB": 3, "structure": "One W lies 1.11 Å along the normal from a site of W, with 3 S at 2.25 Å, 1 Hf at 2.59 Å and 6 W at 3.41 Å. From it, that site's other neighbours are 3 S at 3.75 Å. One Hf lies 1.47 Å along the normal from a site of W, with 3 S at 2.36 Å and 7 W at 2.59 and 3.55 (×6) Å."}]}, {"charge": 0, "method": "HSE06", "net_spin_μB": 2, "structure": "One Hf lies 0.06 Å beyond the sheet's outer plane of atoms, in line with a site of W along the normal, with 3 S at 2.36 Å and 7 W at 2.55 and 3.56 (×6) Å. Of the host's atoms, these have drawn apart: S–W from 2.40 to 3.70 Å (×3).", "largest_moments_μB": ["W 1.07", "W 0.07", "W 0.07", "W 0.07", "W 0.07", "W 0.07", "W 0.07"], "Bader_charges_e": ["Hf +1.79"], "one_electron_levels_in_the_gap_eV": {"HSE06": ["0.44: up, filled, 59% on W, 38% on S", "0.56 (×2): up, filled, 67% on W, 30% on S", "0.56: down, filled, 59% on W, 37% on S", "1.80 (×2): down, empty, 59% on W, 31% on S, 10% on Hf"], "r²SCAN+rVV10 with spin–orbit coupling": ["0.28: filled", "0.35 (×2): filled", "0.48: filled", "1.14 (×2): empty"]}, "nearest_atoms": ["Hf 0.00 0.00 1.62", "S 0.00 2.34 1.93", "S 2.03 -1.17 1.93", "S -2.03 -1.17 1.93", "W 0.00 0.00 -0.93", "W -1.59 2.79 0.08", "W 3.21 -0.02 0.08", "W 1.59 2.79 0.08", "W 1.63 -2.77 0.08", "W -3.21 -0.02 0.08", "W -1.63 -2.77 0.08", "S 3.18 1.84 1.60", "S -3.18 1.84 1.60", "S 0.00 -3.67 1.60"], "next_states_found": [{"higher_by_eV": {"HSE06": 0.23}, "net_spin_μB": 0, "structure": "One W lies 1.12 Å along the normal and 0.49 Å sideways from a site of W, with 4 S at 2.26 (×2), 2.31 and 2.96 Å, 1 Hf at 2.53 Å and 6 W at 3.03 (×2), 3.53 (×2) and 3.78 (×2) Å. From it, that site's other neighbours are 3 S at 3.78 (×2) and 3.92 Å. One Hf lies 1.40 Å along the normal and 0.27 Å sideways from a site of W, with 4 S at 2.37 (×2), 2.40 and 3.21 Å and 7 W at 2.53, 3.30 (×2), 3.57 (×2) and 3.64 (×2) Å."}]}, {"charge": -1, "method": "HSE06", "net_spin_μB": 1, "structure": "One W lies 1.03 Å along the normal and 0.16 Å sideways from a site of W, with 3 S at 2.26 (×2) and 2.28 Å, 1 Hf at 2.49 Å and 6 W at 3.24 (×2), 3.41 (×2) and 3.47 (×2) Å. From it, that site's other neighbours are 3 S at 3.69 and 3.75 (×2) Å. One Hf lies 1.46 Å along the normal and 0.17 Å sideways from a site of W, with 3 S at 2.37 (×2) and 2.40 Å and 7 W at 2.49, 3.40 (×2), 3.56 (×2) and 3.63 (×2) Å.", "largest_moments_μB": ["W 0.57", "W 0.08", "W 0.08"], "Bader_charges_e": ["W +0.74", "Hf +1.73"], "one_electron_levels_in_the_gap_eV": {"HSE06": ["0.65: up, filled, 59% on W, 38% on S", "0.93 (×2): up, filled, 66% on W, 30% on S, 5% on Hf", "0.00: down, filled, 55% on W, 28% on S, 17% on Hf", "0.73: down, filled, 58% on W, 37% on S, 5% on Hf", "1.07: down, filled, 62% on W, 31% on S, 7% on Hf", "2.05: down, empty, 60% on W, 31% on S, 10% on Hf"], "r²SCAN+rVV10 with spin–orbit coupling": ["0.47: filled", "0.53: filled", "0.70: filled", "0.79: filled", "0.86: filled", "1.35: empty"]}, "charge_correction_eV": 0.77, "nearest_atoms": ["W 0.00 0.00 -0.95", "Hf 0.00 0.00 1.54", "S -0.19 2.12 -1.71", "S 1.74 -1.22 -1.71", "S -1.89 -1.09 -1.64", "S -0.19 2.32 1.98", "S 1.92 -1.33 1.98", "S -2.05 -1.18 1.89", "W -3.32 -0.07 0.08", "W -1.72 -2.84 0.08", "W 3.06 -0.22 0.07", "W 1.34 2.76 0.07", "W -1.75 2.74 0.08", "W 1.50 -2.88 0.08", "S 2.95 1.70 1.57", "S 2.93 1.69 -1.44"]}], "lowest_neutral_shapes_of_the_search": [{"method": "r²SCAN+rVV10, roughly, in the small cell", "above_the_lowest_eV": 0.0, "net_spin_μB": 2, "structure": "One W lies 1.07 Å along the normal from a site of W, with 3 S at 2.25 Å, 1 Hf at 2.54 Å and 6 W at 3.38 Å. From it, that site's other neighbours are 3 S at 3.74 Å. One Hf lies 1.47 Å along the normal from a site of W, with 3 S at 2.35 Å and 7 W at 2.54 and 3.53 (×6) Å."}, {"method": "r²SCAN+rVV10, roughly, in the small cell", "above_the_lowest_eV": 2.24, "net_spin_μB": 0, "structure": "One W lies in the sheet's middle plane, in a hollow, with 5 W at 2.37 (×2), 3.70 and 3.72 (×2) Å, 1 Hf at 2.42 Å and 6 S at 2.43 Å. One Hf lies 0.59 Å sideways from a site of W, with 6 S at 2.36 (×2), 2.74 (×2) and 2.79 (×2) Å and 5 W at 2.42, 2.76, 2.80, 3.23 and 3.30 Å. Of the host's atoms, these have drawn together: W–W from 3.17 to 2.74 Å, W–W from 3.17 to 2.76 Å (×2) and W–W from 3.17 to 2.77 Å."}], "the_same_neutral_atoms_as_another_defect": {"lower_by_eV": {"HSE06": 2.44, "r²SCAN+rVV10": 2.37}, "method": "HSE06", "net_spin_μB": 0, "structure": "One S lies 2.47 Å outwards and 0.65 Å sideways from a site of S, with 1 Hf at 2.22 Å. From it, that site's other neighbours are 3 W at 4.16 and 4.66 (×2) Å. One Hf lies 0.74 Å outwards and 0.74 Å sideways from a site of S, with 5 S at 2.22, 2.60 (×2) and 3.31 (×2) Å and 4 W at 2.87 (×2), 3.35 and 3.68 Å."}, "run_times": ["r²SCAN+rVV10 single point in our DFT code (48 atoms): 13 s on 4 vCPUs (AMD EPYC).", "r²SCAN+rVV10 rough relaxations of the search, up to eight in turn, in our DFT code, 16 runs (49 atoms): 81 to 1,195 s each on 4 vCPUs (AMD EPYC 9755).", "relaxations with a learned potential, and not DFT (49 atoms): 15 s on one shared H100.", "r²SCAN+rVV10 single point in our DFT code, 7 runs (108 to 109 atoms): 21 to 123 s each on 16 vCPUs (AMD EPYC, AMD EPYC 9755, Intel Xeon 6975P-C).", "r²SCAN+rVV10 relaxation in our DFT code, 9 runs (109 atoms): 107 to 328 s each on 16 vCPUs (AMD EPYC 9755, Intel Xeon 6975P-C).", "HSE06 single point in our DFT code (108 atoms): 15 s on one H200.", "HSE06 relaxation in our DFT code, 14 runs (109 atoms): 12 to 26 s each on one H100.", "r²SCAN+rVV10 search for a lower electronic state in our DFT code, 6 runs (109 atoms): 289 to 581 s each on 16 vCPUs (AMD EPYC 9755).", "HSE06 search for a lower electronic state in our DFT code, 7 runs (109 atoms): 30 to 93 s each on one H100.", "screened hybrid single point in our DFT code (108 atoms): 20 s on one H200.", "screened hybrid single point with a search for a lower electronic state in our DFT code, 5 runs (109 atoms): 45 to 126 s each on one H100.", "rev-vdW-DF2 single point in our DFT code (108 atoms): 19 s on 16 vCPUs (AMD EPYC).", "rev-vdW-DF2 relaxation with a search for a lower electronic state in our DFT code, 5 runs (109 atoms): 90 to 332 s each on 16 vCPUs (AMD EPYC 9755, Intel Xeon 6975P-C).", "r²SCAN+rVV10 spin–orbit single point in our DFT code (108 atoms): 9 s on one H200.", "r²SCAN+rVV10 spin–orbit single point with a search for a lower electronic state in our DFT code, 5 runs (109 atoms): 19 to 47 s each on one H100."]}